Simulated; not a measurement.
{"formula": "K2NaGaBr4", "space_group": "P2/m", "property": "refractive index and optical absorption", "method": {"name": "r²SCAN+rVV10 by independent particles, moved to HSE06's gap, without excitons, local fields, phonons or spin–orbit coupling", "program": "dft", "known_error": "In our tests on 54 crystals with direct gaps over 1.2 eV, it missed the refractive index measured below the gap by 3% on average, while Abbe numbers were about a quarter too high, and absorption near the edge was often only half the measured."}, "notes": ["The onsets rest on HSE06's gap, which is too narrow in such halides, and leave out excitons, which lower a real edge and so take back part of that error. In our tests on five, that gap lay from 1.5 eV under the measured edge of absorption to 0.3 above it.", "Coordinates of k are in the reciprocal axes of the conventional cell.", "The remaining notes are on the crystal's structure and ground state.", "The gap of a halide in r²SCAN+rVV10 is typically 25 to 35% too narrow, by our tests."], "structure": {"cell": {"a": 7.705, "b": 4.452, "c": 7.769, "beta": 109.31}, "sites": [["K", "1a", 0, 0, 0], ["K", "1f", 0, 0.5, 0.5], ["Na", "1e", 0.5, 0.5, 0], ["Ga", "1g", 0.5, 0, 0.5], ["Br", "2m", 0.2716, 0, 0.7648], ["Br", "2n", 0.267, 0.5, 0.2468]], "relaxed_in": "r²SCAN+rVV10", "starting_structure": "a calculated one from the Alexandria database"}, "values": {"refractive_index_at_long_wavelengths": 1.81, "electronic_permittivity": 3.28, "refractive_index_at_589_nm": 1.86, "refractive_index_at_589_nm_by_polarisation": {"nearly perpendicular to the bc plane": 1.85, "along b": 1.86, "at 7° from c": 1.87}, "birefringence_at_long_wavelengths": 0.021, "birefringence_at_589_nm": 0.023, "abbe_number": 21, "onset_of_direct_absorption_at_1_per_μm_eV": 4.22, "onset_above_band_gap_eV": 0.15, "onset_of_direct_absorption_at_10_per_μm_eV": 4.67, "direct_absorption_at_589_nm_per_μm": 0, "efficiency_of_an_ideal_solar_cell_0.5_μm_thick_by_direct_absorption_percent": 0.0}, "ground_state": {"method": "r²SCAN+rVV10", "program": "dft", "energy_above_hull_meV_per_atom": 79, "magnetic_order": "none"}, "notes_on_the_results": {"notes": ["Every transition is moved up by 0.54 eV, which makes the least direct gap 4.20 eV, as in HSE06. The band gap in HSE06 is 4.07 eV, and without phonons nothing is absorbed between the two.", "The transition across r²SCAN+rVV10's least direct gap, at the zone-boundary point k = (0.5, 0, 0), is allowed: its Kane energy 2|p|²/m is 1.19 eV, as a mean over polarisations.", "Some polarisation reaches 1 per μm at 4.20 eV, and at 4.58 eV all of them do, a spread of 0.38 eV. The first polarisation lies at 35° from a and the last along b, 90° apart.", "Up to 11 eV, the mean ε₂, smoothed by 0.1 eV, has peaks of 3.1 at 5.2 eV, 5.1 at 6.6 eV and 3.8 at 8.8 eV."]}, "run_times": {"this_property": ["HSE06 single point with band energies (8 atoms, 30 k-points, bands at 9 k-points): 25 s on 16 vCPUs (Intel Xeon).", "r²SCAN+rVV10 single point with independent-particle optics (8 atoms, 80 k-points, 79 bands, k·p interpolation between the k-points): 85 s on 4 vCPUs (Intel Xeon).", "r²SCAN+rVV10 single point with independent-particle optics (8 atoms, 80 k-points, 1 k-point for the optics, 22 empty bands): 42 s on 4 vCPUs (Intel Xeon).", "Together these used 15 vCPU-minutes."]}}